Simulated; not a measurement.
{"formula": "Np(HPO3)2", "space_group": "P-3m1", "property": "relaxed structure and formation energy", "method": {"name": "r²SCAN+rVV10", "program": "dft", "known_error": "On compounds of Pa to Cm in our tests, with or without rVV10, it missed over 50 measured formation enthalpies by 0.07 to 0.08 eV per atom and 147 volumes by 2.2% on average."}, "notes": ["A learned potential took the relaxation's first steps, and DFT finished it. No distortion of lower symmetry was looked for, except any that an order of spins or orbitals brings, so the crystal may be unstable against one.", "In our tests the cohesive energies of Th to Cm missed by up to 1 eV per atom.", "A partly filled 5f shell has several states in r²SCAN, and a calculation can end in one that is up to 0.1 eV per atom above the lowest, with another gap and another ranking of the magnetic orders.", "The moments on neptunium are the spins alone, without the orbital moment, which opposes the spin and is usually as large or larger. The real moments on neptunium, and their order, may be quite different, or they may vanish.", "Neptunium has no stable isotope, so this crystal is radioactive.", "r²SCAN+rVV10 can choose the wrong magnetic order, or give one to a crystal that really has none."], "caution": "Some of these results are doubtful; see the notes after them.", "structure": {"cell": {"a": 5.715, "c": 5.236}, "sites": [["Np", "1a", 0, 0, 0], ["H", "2d", "1/3", "2/3", 0.5902], ["P", "2d", "1/3", "2/3", 0.3232], ["O", "6i", 0.1859, 0.8141, 0.2386]], "relaxed_in": "r²SCAN+rVV10", "before_relaxation": {"source": "a calculated one, made by putting other elements into a structure from the Materials Project or the Crystallography Open Database and relaxing it with the learned potential PET-OMat", "space_group": "P-3m1", "cell": {"a": 5.724, "c": 6.267}, "sites": [["Np", "1a", 0, 0, 0], ["H", "2d", "1/3", "2/3", 0.4988], ["P", "2d", "1/3", "2/3", 0.2743], ["O", "6i", 0.1847, 0.8153, 0.2031]]}}, "values": {"formation_energy_eV_per_atom": -2.268, "cohesive_energy_eV_per_atom": 5.34, "band_gap_eV": 1.57, "gap_is_direct": false, "least_direct_gap_eV": 1.71, "density_g_per_cm3": 4.45, "volume_Å3_per_atom": 13.46, "magnetic_order": "ferromagnetic", "kind_of_order_is_decided_in_this_method": false, "net_moment_μB_per_formula_unit": 3.0, "dimensions_of_bonding": 2, "is_polar": false, "nearest_neighbours_Å": {"H–P": 1.4, "P–O": 1.52, "Np–O": 2.22}, "neighbours": {"Np": "6 O at 2.22 Å [NpO₆ octahedron]", "H": "1 P at 1.40 Å", "P": "1 H at 1.40 Å and 3 O at 1.52 Å", "O": "1 P at 1.52 Å and 1 Np at 2.22 Å"}}, "notes_on_the_results": {"notes": ["Another state ties with parallel spins, which are shown by convention.", "The lowest orders that were compared lie within 1 meV per magnetic atom of each other, so in this method the crystal would order only below about 10 K, if at all, unless other pairs of spins couple more strongly.", "Through its 6 O, Np shares corners with 6 P. Through its 1 H and 3 O, P shares corners with 3 Np.", "The strongest bonds, judged by their lengths, form layers, and the shortest contact between those is H–O at 3.00 Å. Between atoms other than H it is O–O at 3.30 Å.", "The formation energy is relative to α-Np, H₂ molecules, black P (measured enthalpies usually start from red P or else from white P, which lies higher) and O₂ molecules.", "No energy above the hull was calculated in this method.", "The magnetic order is undecided, since the lowest states are too close to rank with confidence.", "The band gap is indirect, from A to M. Both edges of the gap belong to the majority spin. The least direct gap within one spin lies at A. r²SCAN puts the filled 5f levels of neptunium too high and the empty ones too low, so the real gap may be much wider than r²SCAN's, as it was by 1.5 to 2 eV in our tests of three dioxides.", "The crystal's relaxation moved far from the starting structure.", "The gap can differ in other magnetic orders that lie close in energy.", "The f electrons can settle in several states here, and a plain start needn't reach the lowest. So after a first relaxation and search of the magnetic orders, the DFT code searched for it, on coarse settings and with no symmetry imposed. The r²SCAN+rVV10 structure and order were then found again, starting from that search's orbitals, which have less symmetry than the structure that is given, as the final ones may. A lower state may still exist, as in a larger cell. Each search of the orbitals was also tried with a negligible U, of 10⁻⁶ eV, which can change where it ends. The crystal isn't compared with competing phases, since their orbitals weren't searched in that way. The ground state wasn't run with spin–orbit coupling."]}, "run_times": {"relaxation_and_ground_state": ["r²SCAN+rVV10 single point, 19 runs: from 7 s (11 atoms, 48 k-points, light settings) to 3.0 min (22 atoms, 60 k-points, spin-polarised) on 4 vCPUs, summing to 15 min.", "r²SCAN+rVV10 single point, 3 runs (22 atoms, spin-polarised, light settings): from 11 s to 20 s (both of those: 72 k-points) on 16 vCPUs (AMD EPYC), summing to 49 s.", "r²SCAN+rVV10 relaxation, 9 runs (spin-polarised): from 21 s (11 atoms, 80 k-points, 3 steps) to 3.7 min (22 atoms, 128 k-points, 2 steps) on 16 vCPUs, summing to 14 min.", "r²SCAN+rVV10 relaxation, 2 runs (11 atoms, spin-polarised): 4.9 min (256 k-points, 2 steps) and 8.7 min (72 k-points, 19 steps) on 4 vCPUs (Intel Xeon).", "r²SCAN+rVV10 search for the lowest filling of the orbitals, 6 runs (spin-polarised, light settings): from 24 s (11 atoms, 18 k-points) to 2.7 min (22 atoms, 12 k-points) on 4 vCPUs (Intel Xeon), summing to 8.4 min.", "r²SCAN+rVV10 single point with band energies, 2 runs (11 atoms, 256 k-points, spin-polarised): 2.6 min (bands at 32 k-points) and 4.4 min (bands at 121 k-points) on 4 vCPUs (Intel Xeon).", "Together these used 6.9 vCPU-hours."]}}